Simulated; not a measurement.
{"step": "RuH2(PF3)3* → RuH(PF3)3* + H*", "face": "CsCl-type RuSi(110)", "about": "Part of a network of reactions for the thermal atomic layer deposition of RuSi on itself. The slab was cut from the crystal at rev-vdW-DF2's lattice (a = 2.931 Å), and is 6.3 Å thick, with its lowest 50% of atoms held and Ru and Si outermost. In rev-vdW-DF2 it had the lowest surface energy of 8 endings of 5 low-index faces that aren't polar, each in its smallest cell, at chemical potentials midway between those of the film's equilibria with its two neighbouring solids. In rev-vdW-DF2's tests of this slab with Cl, CO and an adatom, a finer k-mesh than the energies' moved an energy of adsorption by up to 0.03 eV (1.5%), a wider cell (where the site was the same) by 0.02 eV (1.1%), and more held layers by 0.04 eV (2.2%), where the percentages are of those energies' mean size. The film is taken to be this form of the crystal, though it may grow in another, or be amorphous.", "method": "Plane-wave PAW DFT in our DFT code. rev-vdW-DF2 made the structures and vibrations, from starts that learned potentials proposed, and r²SCAN+rVV10, optB88-vdW and RPBE are single points on those structures. optB88-vdW is close kin to rev-vdW-DF2, so their agreement shows little, and RPBE has no dispersion, so it binds large fragments too weakly. A star marks what is adsorbed. Each fragment is alone in its cell on a clean face, where a film that grows is crowded and rough. Energies are electronic, with no zero-point energy unless they say so. The slab is Ru56Si56, with its lowest 56 atoms held, in a cell of 1.70 nm² by 25 Å, with a dipole correction. Its k-mesh is 2×2 shifted for structures and 3×3 for energies, which are extrapolated from a Gaussian smearing of 0.2 eV. Each energy had a search for lower electronic states. rev-vdW-DF2's also tested for a magnet, and the other methods have spin only where it found one. Wavenumbers are with the slab held still, so by the reduced mass the stretch of a bond to one of its atoms is too low, by up to about half where that atom is much the lighter. Reactants and products are each at their lowest found, and apart, from runs that aren't among those timed here. Atoms count as bonded within 1.22 times the sum of their covalent radii plus 0.1 Å, and hollows of different stacking aren't told apart.", "search": "The learned potential PET-MAD began 18 scans and 40 guesses with the bonds half made, and refined the lowest, which it also tried at 24 other places. Another learned potential climbed from 32 copies of the lowest tops. DFT tried 4 of the lowest paths, and a lower one may exist. Moves between sites and conformers are taken to be faster than the step. One calculator jumped between all these structures, which is the likely cause of any warning on its trajectory's energy.", "known_errors": ["Against 15 barriers of small molecules on Ru, Rh, Ir and NiAl, derived from measurements (three are those of functionals that match molecular beams, one of them RPBE), the mean absolute error was 0.41 eV (46% of the mean size) in rev-vdW-DF2, 0.50 (55%) in r²SCAN+rVV10, 0.35 (39%) in optB88-vdW and 0.16 (18%) in RPBE. On average rev-vdW-DF2 put the 7 from the gas 0.56 eV (77%) too low, the 5 splittings on the surface 0.29 eV (31%) too low and the 3 recombinations 0.28 eV (22%) too high. In rev-vdW-DF2, 29 differences between them of over 0.2 eV (0.87 on average) were 58% off, and 86% had the right sign. So rev-vdW-DF2 missed our pass mark (0.2 eV and 25%, with differences under 50% off and 85% right in sign). RPBE met it. Trends between faces are barely tested. No measured case had a halogen, a precursor or a large ligand, or was on Mo or a silicide.", "In all 26 whole reactions that were checked against tabulated enthalpies (of metal halides, carbonyls and RuO₄), all four methods put the way from the gaseous precursor to the film too far uphill, by a mean 1.6 to 1.9 eV a molecule (47% to 57% of the mean size). Their spread doesn't show this error, and how it's shared among the steps is unknown.", "A random 162 steps were searched again on PET-MAD alone, about three times as hard and from another seed. In rev-vdW-DF2 its top was over 0.1 eV lower (about 14% of a typical barrier) in 24, and that much higher in 11. Only 10 of the lower ones were converged saddles that lead to the products, and those were at most 0.5 eV lower.", "As a test of the program alone, VASP made r²SCAN+rVV10 single points on the same structures for 1099 steps of smaller fragments without spin. Its barriers differed from our DFT code's by a mean 0.004 eV (0.6% of their mean size), and by at most 0.03."], "outcome": "The top is a saddle that was converged on DFT's forces, with a negative curvature along its mode. DFT relaxations from its two sides gave the structures before and after it. Those could stop at 0.05 eV/Å, so either may be a shelf and no true minimum.", "top_above_the_reactants_eV": {"rev-vdW-DF2": 0.36, "r²SCAN+rVV10": 0.3, "optB88-vdW": 0.41, "RPBE": 0.48, "range": "0.18 eV, 46% of their mean size (0.11 eV without RPBE)"}, "reaction_energy_eV": {"rev-vdW-DF2": -0.28, "r²SCAN+rVV10": -0.41, "optB88-vdW": -0.23, "RPBE": -0.09, "range": "0.32 eV, 127% of their mean size (0.18 eV without RPBE)", "signs": "agree"}, "rates": {"about": "By transition-state theory, at kT/h over the highest in free energy of the top and the two sides, with no tunnelling, diffusion or count of equivalent paths. Where two fragments meet, a constant is per site, and is to be multiplied by both coverages. The adsorbate's atoms vibrate harmonically on a rigid slab, with imaginary modes and those under 50 cm⁻¹ raised to that, which understates the entropy of what is loosely bound.", "°C": [200, 300, 400], "forward": {"rev-vdW-DF2_zero_point_change_to_the_top_eV": -0.05, "rev-vdW-DF2_prefactor_over_the_top_at_300_°C_per_s": "9.7e+12", "log10_rate_constant_per_s": {"rev-vdW-DF2": [9.7, 10.3, 10.8], "r²SCAN+rVV10": [10.3, 10.8, 11.2], "optB88-vdW": [9.1, 9.9, 10.4], "RPBE": [8.3, 9.2, 9.8], "range": [2.0, 1.6, 1.4], "range_without_RPBE": [1.2, 0.9, 0.8]}}, "backward": {"rev-vdW-DF2_zero_point_change_to_the_top_eV": -0.02, "rev-vdW-DF2_prefactor_over_the_top_at_300_°C_per_s": "8.4e+12", "log10_rate_constant_per_s": {"rev-vdW-DF2": [6.3, 7.5, 8.3], "r²SCAN+rVV10": [5.6, 6.9, 7.8], "optB88-vdW": [6.3, 7.5, 8.3], "RPBE": [7.0, 8.1, 8.8], "range": [1.4, 1.2, 1.0], "range_without_RPBE": [0.7, 0.6, 0.5]}}}, "in_rev-vdW-DF2": {"apart": {"RuH2(PF3)3*": "Ru to 2 Ru and 1 Si; H to 1 Ru (×2)", "RuH(PF3)3*": "Ru to 2 Ru and 2 Si; H to 1 Ru", "H*": "H to 1 Ru"}, "along_the_path": {"before": {"eV_against_the_top_on_the_structures_mesh": -0.05, "parting_Ru1–H14_Å": 1.86, "bonded": "Ru to 2 Ru and 1 Si; H to 1 Ru (×2)"}, "top": {"eV_against_the_top_on_the_structures_mesh": 0.0, "parting_Ru1–H14_Å": 2.24, "bonded": "Ru to 2 Ru and 2 Si; H to 1 Ru (×2)"}, "after": {"eV_against_the_top_on_the_structures_mesh": -0.32, "parting_Ru1–H14_Å": 3.41, "bonded": "Ru to 2 Ru and 2 Si; H to 1 Ru (×2)"}}, "at_the_top": {"bonds_to_the_slab_Å": {"Ru1–Si(s)": [2.49, 2.84], "Ru1–Ru(s)": [3.07, 3.07], "H14–Ru(s)": [1.66], "H15–Ru(s)": [1.76]}, "own_bonds_Å": {"Ru1–P3": 2.26, "F2–P3": 1.58, "P3–F4": 1.58, "P3–F5": 1.58, "Ru1–P7": 2.23, "F6–P7": 1.57, "P7–F8": 1.58, "P7–F9": 1.59, "Ru1–P11": 2.21, "F10–P11": 1.57, "P11–F12": 1.57, "P11–F13": 1.58, "Ru1–H15": 1.84}, "bader_charge_e": -0.36, "bader_charges_e": {"Ru1": -0.03, "F2": -0.79, "P3": 2.37, "F4": -0.8, "F5": -0.8, "F6": -0.79, "P7": 2.38, "F8": -0.79, "F9": -0.81, "F10": -0.78, "P11": 2.43, "F12": -0.8, "F13": -0.81}, "work_function_eV": {"clean": 5.13, "with_it": 5.11}, "d_band_centre_of_the_bonded_atoms_when_clean_eV": -1.32, "largest_move_of_a_slab_atom_Å": 0.12, "wavenumbers_cm-1": "351i 20 26 30 33 39 42 55 60 71 89 98 128 186 186 196 202 205 219 271 291 296 336 347 355 362 369 376 473 485 499 515 526 777 789 808 813 816 824 833 844 871 1016 1363 1771", "structure_Å": "Ru1 0.00 0.00 2.16; F2 -1.50 -0.87 4.96; P3 -1.60 -1.00 3.39; F4 -3.12 -0.58 3.25; F5 -1.80 -2.57 3.33; F6 0.70 1.99 4.67; P7 -0.04 1.92 3.28; F8 -1.41 2.54 3.75; F9 0.59 3.25 2.68; F10 1.70 -0.57 4.88; P11 1.74 -0.72 3.31; F12 2.13 -2.24 3.26; F13 3.17 -0.11 3.08; H14 -1.62 1.43 1.55; H15 0.35 -1.69 1.53; Si(s) 1.05 0.78 0.04; Si(s) -1.44 -0.98 -0.08; Ru(s) -1.42 1.52 -0.09; Ru(s) 0.94 -1.83 -0.12"}}, "notes": ["Whatever has over nine atoms other than H is in a wider cell than the rest. Each energy is taken against its own cell's clean slab."], "run_times": ["a search for a fragment's poses with the learned potential PET-MAD (127 atoms): 1,664 s on 16 vCPUs (Intel Xeon).", "a search for a step's saddles with the learned potential PET-MAD (127 atoms): 1,928 s on 16 vCPUs (Intel Xeon).", "rev-vdW-DF2 search for a saddle and its ends in our DFT code, with the learned potential PET-MAD choosing the steps, 2 runs (127 atoms): 684 to 1,348 s each on 16 vCPUs (AMD EPYC).", "rev-vdW-DF2 relaxation of a slab in our DFT code (112 atoms): 51 s on 16 vCPUs (AMD EPYC).", "rev-vdW-DF2 single point on a slab in our DFT code, with a search for lower electronic states, 3 runs (112 to 127 atoms): 32 to 483 s each on 16 vCPUs (AMD EPYC).", "r²SCAN+rVV10 single point on a slab in our DFT code, with a search for lower electronic states, 2 runs (112 to 127 atoms): 226 to 232 s each on 16 vCPUs (AMD EPYC).", "optB88-vdW single point on a slab in our DFT code, with a search for lower electronic states, 2 runs (112 to 127 atoms): 64 to 132 s each on 16 vCPUs (AMD EPYC, Intel Xeon).", "RPBE single point on a slab in our DFT code, with a search for lower electronic states, 2 runs (112 to 127 atoms): 51 to 170 s each on 16 vCPUs (AMD EPYC, Intel Xeon).", "searches for saddles and their ends with a learned potential, and not DFT (127 atoms): 30 s on one shared H100.", "rev-vdW-DF2 force constants of an adsorbate by finite differences in our DFT code, 3 runs (127 atoms): 650 to 1,853 s each on 16 vCPUs (AMD EPYC, Intel Xeon)."]}